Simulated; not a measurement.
{"formula": "Ag3WO3F3", "space_group": "R3", "property": "Pockels effect", "method": {"name": "r²SCAN perturbation theory for χ⁽²⁾, the Raman tensors, the Born charges and the vibrations at Γ, in a clamped cell at 0 K and at low optical frequency", "program": "The DFT code, with our own scripts for combining those by Veithen, Gonze and Ghosez's formula", "known_error": "In our tests on ten bulk crystals with gaps over 1.5 eV in r²SCAN, a main entry was typically 16% from the measured one and 0.6 to 1.3 times it, but three or four times off against films of AlN and GaN, and other entries were rougher."}, "notes": ["r is in Voigt's notation, with x along a and z along c. Symmetry gives the entries that aren't listed, and all change sign in the inverted crystal.", "Each largest value is over all polarisations of the light and directions of the field. The field's sense, which isn't given, is the one that makes r positive, and its parts' signs follow that.", "A field E changes the refractive index n by −n³rE/2.", "The values leave out spin–orbit coupling.", "The remaining notes are on the crystal's structure and ground state.", "r²SCAN puts Cu's and Ag's filled d levels too high, so such a compound's gap is typically 0.8 to 1.5 eV too narrow, and can close."], "caution": "The crystal's structure or ground state is in some doubt; see the notes after the results.", "values": {"largest_r_pm_per_V": 7.06, "largest_n3r_pm_per_V": 48.9, "largest_n3r_over_the_permittivity_along_the_field_pm_per_V": 3.43, "of_the_largest_r": {"light_polarised": "along c", "field": "along c", "electrons_part_pm_per_V": 1.44, "ions_part_pm_per_V": 5.62, "clamped_permittivity_along_the_field": 22.6, "vibrations_that_give_most": [{"frequency_cm-1": 33, "part_pm_per_V": 5.46, "kinetic_energy": "79% on Ag and 11% on W"}]}, "of_the_largest_n3r": {"light_polarised": "at θ = 46° from z and φ = 21° from x", "field": "at θ = 50° from z and φ = −149° from x", "refractive_index": 1.964, "r_pm_per_V": 6.45, "electrons_part_pm_per_V": 1.35, "ions_part_pm_per_V": 5.11, "vibrations_that_give_most": [{"frequency_cm-1": 41, "part_pm_per_V": 2.66, "kinetic_energy": "38% on Ag, 35% on O and 24% on F"}, {"frequency_cm-1": 33, "part_pm_per_V": 1.55, "kinetic_energy": "79% on Ag and 11% on W"}]}, "of_the_largest_n3r_over_the_permittivity": {"light_polarised": "at θ = 56° from z and φ = 21° from x", "field": "at θ = 77° from z and φ = −149° from x", "refractive_index": 1.998, "r_pm_per_V": 5.7, "electrons_part_pm_per_V": 1.57, "ions_part_pm_per_V": 4.13, "clamped_permittivity_along_the_field": 13.2, "vibrations_that_give_most": [{"frequency_cm-1": 41, "part_pm_per_V": 3.43, "kinetic_energy": "38% on Ag, 35% on O and 24% on F"}]}, "r_pm_per_V": {"r33": 7.06, "r51": -3.59, "r22": 2.38, "r13": 1.47, "r11": -0.7, "r41": 0.62}, "electrons_parts_pm_per_V": {"r33": 1.44, "r51": -1.15, "r22": 0.74, "r13": -0.94, "r11": -0.62, "r41": 0.0}, "ions_parts_pm_per_V": {"r33": 5.62, "r51": -2.45, "r22": 1.64, "r13": 2.41, "r11": -0.08, "r41": 0.63}, "refractive_indices_for_light_polarised": {"across c": 2.064, "along c": 1.87}}, "structure": {"cell": {"a": 5.949, "c": 13.728}, "sites": [["Ag", "3a", 0, 0, 0], ["Ag", "3a", 0, 0, 0.2253], ["Ag", "3a", 0, 0, 0.4865], ["W", "3a", 0, 0, 0.7554], ["O", "9b", 0.0261, 0.2817, 0.8123], ["F", "9b", 0.0957, 0.6925, 0.3183]], "relaxed_in": "r²SCAN", "starting_structure": "a calculated one, made by putting other elements into a structure from the Materials Project or the Crystallography Open Database and relaxing it with the learned potential PET-OMat"}, "ground_state": {"method": "r²SCAN", "program": "dft", "energy_above_hull_meV_per_atom": 0, "magnetic_order": "none"}, "notes_on_the_results": {"notes": ["The electrons' response keeps r²SCAN's own gap, which is about 2.0 eV on its k-mesh, though a mesh can miss the band edges. The cell is clamped, as above its acoustic resonances, so the part that a piezoelectric strain adds is left out.", "An assumed error of 0.06 eV/Å² in the force constants could change the largest r by about 1.17 pm/V.", "An assumed error of 0.06 eV/Å² in the force constants could change the r in the largest n³r by about 1.35 pm/V.", "An assumed error of 0.06 eV/Å² in the force constants could change the r in the largest n³r over the permittivity by about 1.37 pm/V.", "The remaining notes are on the crystal's structure and ground state.", "The crystal's relaxation moved far from the starting structure."]}, "run_times": {"this_property": ["r²SCAN DFPT Raman tensors and χ⁽²⁾ with their ground state (10 atoms, 4×4×4 k-mesh, further k-points of its own for the field's response): 1.9 min on 16 vCPUs (Intel Xeon).", "r²SCAN DFPT Γ-point phonons, permittivity and Born charges with their ground state (10 atoms, 5×5×5 k-mesh, further k-points of its own for the field's response): 25 s on 16 vCPUs (AMD EPYC).", "Together these used 37 vCPU-minutes."]}}